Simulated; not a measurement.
{"material": "Mo(110) on Nb₂O₅(111) (B-type pentoxide structure)", "family": "metal films on oxides and halides", "design": {"metal": "Mo(110)", "substrate": "Nb2O5(111)"}, "interface": "Mo(110) on Nb₂O₅(111) (B-type pentoxide structure)", "metal_structure": "bcc", "model": "A clean film on a clean face, at 0 K. It is strained to a common cell with at least six of its atoms to a layer, and never to a smaller one or a multiple of that, even where the two lattices match, so it usually meets the face at many different sites. The work of adhesion is the work to part them, or twice the metal's surface energy if that is less. The contact angle follows from it by the Young–Dupré equation.", "method": "r²SCAN+rVV10 with PAW at 450 eV, in the DFT code. The learned potential PET-MAD searched for the face's reconstruction and the film's placing, and DFT relaxed the lowest that it found, with the ceramic's lower half held and the film's outer layers rigid. There is no dipole correction. Each material's crystal and surface energy, and an insulator's band edges, were calculated once beforehand, and aren't among this design's timed runs.", "check_against_measurements": {"summary": "The work of adhesion was compared with published wetting, mostly read at second hand (Harding 1970, Ogino 1973, Li 1992, Gladkikh 2015, and others). Nearly all is of liquid drops, whose works were divided by 0.78, the median ratio of the liquids' measured tensions to the calculated surface energies. On 46 pairs, changes were 0.73 J/m² off, against 0.84 for predicting none, but changes of substrate alone were no better than predicting none, and Fe, Co and Ni on silica came out about 1 J/m² too low. So the least change is supported only for a change of metal. A single contact angle, fitted to all pairs, does better, at 0.60. Pairs that reacted in the laboratory were left out, though some are allowed here, such as Ti on MgO. The angle was not scored, and the height and the barrier are unchecked. Three pairs that were found later, on Y₂O₃ and BaTiO₃, were missed by 0.4 to 0.6 J/m², and leave those figures nearly as they are. Only 16 of the listed crystals were compared, so the rest are unchecked, as are films of Sb, Bi and compounds.", "properties": {"work of adhesion": {"bar": "missed, with an error in a change of 0.73 J/m² where at most 0.45 was allowed, and 73% of signs right where 80% were needed", "least_change_taken_as_resolved": "0.8 J/m²"}}, "failed": {"a work of adhesion's change between two substrates": "an error in a change of 0.68 J/m², against a bar of 0.45 and 0.60 for predicting no change"}}, "warnings": ["A barrier below about 1 eV may be no barrier at all, since r²SCAN's Fermi level stops near its own conduction edge, which lies up to 0.8 eV below HSE06's.", "There is no Hubbard U, and no spin unless the metal is a magnet, so electrons that pass to the oxide's cations are poorly described."], "work_of_adhesion_J_per_m2": 1.96, "work_to_part_J_per_m2": 1.96, "work_to_part_before_sides_relax_J_per_m2": 3.56, "work_to_part_by_PET_MAD_J_per_m2": 1.54, "contact_angle_degrees": 115, "metal_surface_energy_J_per_m2": 3.37, "ceramic_surface_energy_mean_of_both_faces_J_per_m2": 0.99, "first_layer_above_highest_ceramic_atom_angstrom": 1.34, "first_layer_to_nearest_ceramic_atom": {"Mo–O": {"least_angstrom": 2.04, "mean_angstrom": 2.25}, "Mo–Nb": {"least_angstrom": 2.75, "mean_angstrom": 3.14}}, "in_the_top_angstrom_of_a_cell_of_the_bare_face": "5 O and 2 Nb", "area_angstrom2": 100.8, "film_principal_strains": [0.0356, -0.0053], "angle_as_laid_between_film_shortest_in_plane_bond_and_face_shortest_repeat_degrees": 22.9, "k_mesh": [4, 2, 1], "electron_barrier_with_HSE06_edges_eV": 0.48, "ceramic_HSE06_gap_on_its_mesh_eV": 4.18, "barrier_range_over_the_middle_atoms_eV": 0.58, "barrier_definition": "The bulk's HSE06 conduction edge, lined up on the electrostatic potential at the slab's middle atoms, less the slab's r²SCAN+rVV10 Fermi level. The range is the span of those atoms' line-ups. That span is between single sites of a thin, relaxed slab, and isn't the mean's error. In 173 test designs the innermost atoms alone moved the mean by at most about 0.25 eV.", "bulk_HSE06_and_r2SCAN_edges_seconds_on_16_CPUs": 34, "crystals": ["Nb₂O₅ is indexed in C2/c, with a = 12.775 Å, b = 4.868 Å, c = 5.549 Å, β = 105.1°, as DFT relaxed it. It started from the Crystallography Open Database's entry 1528678, which PET-MAD relaxed first."], "structure_relaxed_by_PET_MAD": {"cell_angstrom": [[6.835, 0.0, 0.0], [-0.772, 14.743, 0.0], [0.0, 0.0, 28.589]], "elements": ["O", "O", "O", "O", "O", "O", "O", "O", "Nb", "Nb", "Nb", "Nb", "O", "O", "O", "O", "Nb", "Nb", "Nb", "Nb", "O", "O", "O", "O", "O", "O", "O", "O", "O", "O", "O", "O", "O", "O", "O", "O", "Nb", "Nb", "Nb", "Nb", "O", "O", "O", "O", "Nb", "Nb", "Nb", "Nb", "O", "O", "O", "O", "O", "O", "O", "O", "O", "O", "O", "O", "O", "O", "O", "O", "Nb", "Nb", "Nb", "Nb", "O", "O", "O", "O", "Nb", "Nb", "Nb", "Nb", "O", "O", "O", "O", "O", "O", "O", "O", "Mo", "Mo", "Mo", "Mo", "Mo", "Mo", "Mo", "Mo", "Mo", "Mo", "Mo", "Mo", "Mo", "Mo", "Mo", "Mo", "Mo", "Mo", "Mo", "Mo", "Mo", "Mo", "Mo", "Mo", "Mo", "Mo", "Mo", "Mo", "Mo", "Mo", "Mo", "Mo", "Mo", "Mo", "Mo", "Mo", "Mo", "Mo", "Mo", "Mo", "Mo", "Mo", "Mo", "Mo", "Mo", "Mo", "Mo", "Mo", "Mo", "Mo", "Mo", "Mo", "Mo", "Mo", "Mo", "Mo"], "positions_angstrom": [[2.577, 1.034, 5.5], [2.191, 8.405, 5.5], [-0.389, 14.46, 5.932], [-0.003, 7.089, 5.932], [0.567, 2.934, 6.226], [0.181, 10.305, 6.226], [4.447, 2.813, 6.386], [4.061, 10.184, 6.386], [2.459, 2.632, 6.434], [2.073, 10.003, 6.434], [2.106, 6.618, 6.453], [1.72, 13.99, 6.453], [2.406, 4.895, 5.97], [2.02, 12.266, 5.97], [5.759, 5.018, 7.196], [5.373, 12.39, 7.196], [5.933, 3.211, 7.415], [5.547, 10.582, 7.415], [5.808, 6.946, 7.417], [5.422, 14.318, 7.417], [3.912, 7.046, 7.075], [3.526, 14.417, 7.075], [1.11, 6.429, 7.998], [0.724, 13.801, 7.998], [2.33, 2.026, 8.12], [1.944, 9.398, 8.12], [6.578, 1.318, 8.31], [6.192, 8.69, 8.31], [0.539, 3.811, 9.027], [0.153, 11.182, 9.027], [4.784, 3.158, 9.089], [4.398, 10.53, 9.089], [5.743, 6.174, 9.51], [5.357, 13.545, 9.51], [2.858, 5.498, 9.834], [2.472, 12.87, 9.834], [0.945, 5.501, 9.843], [0.559, 12.872, 9.843], [1.108, 1.869, 9.9], [0.722, 9.241, 9.9], [1.449, 0.139, 10.266], [1.063, 7.511, 10.266], [4.326, 0.739, 10.394], [3.94, 8.11, 10.394], [4.276, 6.351, 10.733], [3.879, 13.749, 10.737], [4.451, 2.742, 10.797], [4.041, 10.069, 10.782], [2.535, 2.736, 10.854], [2.131, 10.102, 10.861], [6.476, 2.086, 11.202], [6.08, 9.525, 11.196], [0.688, 5.06, 11.666], [0.204, 12.361, 11.644], [4.905, 4.463, 11.709], [4.473, 11.775, 11.762], [5.68, 6.906, 12.308], [5.199, 14.26, 12.421], [3.046, 6.377, 12.347], [2.598, 13.707, 12.283], [4.438, 1.983, 12.793], [4.03, 9.275, 12.88], [1.344, 1.164, 13.166], [0.95, 8.661, 13.234], [6.217, 1.238, 13.202], [5.874, 8.603, 13.101], [6.334, 4.984, 13.193], [5.847, 12.28, 13.169], [6.513, 3.257, 13.704], [6.05, 10.681, 14.085], [2.754, 3.709, 14.235], [2.552, 11.262, 14.172], [2.852, 1.797, 14.008], [2.45, 9.351, 14.093], [2.906, 5.64, 14.003], [2.414, 13.196, 14.028], [0.883, 5.65, 14.555], [0.482, 13.083, 14.306], [4.825, 5.457, 14.437], [4.488, 12.832, 14.668], [6.36, 0.957, 15.144], [5.549, 8.173, 14.902], [3.18, 14.979, 14.509], [3.051, 7.516, 14.816], [12.151, 2.326, 16.531], [9.727, 3.382, 16.409], [7.146, 4.521, 16.496], [11.563, 5.382, 16.541], [8.915, 6.614, 16.481], [6.578, 7.708, 16.578], [10.871, 8.539, 16.421], [8.374, 9.733, 16.698], [5.965, 10.746, 16.39], [10.238, 11.757, 16.331], [7.631, 12.921, 16.508], [5.214, 13.857, 16.421], [9.429, 15.004, 16.469], [7.862, 1.281, 16.568], [5.62, 0.762, 18.616], [10.003, 1.834, 18.675], [7.528, 2.879, 18.619], [11.833, 3.902, 18.662], [9.347, 4.977, 18.63], [6.848, 6.01, 18.654], [11.18, 7.068, 18.628], [8.714, 8.134, 18.703], [6.167, 9.196, 18.64], [10.572, 10.257, 18.601], [8.035, 11.348, 18.661], [5.525, 12.332, 18.602], [9.873, 13.371, 18.605], [7.359, 14.467, 18.652], [12.164, 2.344, 20.866], [9.667, 3.397, 20.866], [7.171, 4.45, 20.866], [11.51, 5.503, 20.866], [9.014, 6.556, 20.866], [6.517, 7.609, 20.866], [10.856, 8.662, 20.866], [8.36, 9.715, 20.866], [5.864, 10.768, 20.866], [10.203, 11.821, 20.866], [7.706, 12.874, 20.866], [5.21, 13.927, 20.866], [9.549, 14.98, 20.866], [7.825, 1.291, 20.866], [5.655, 0.764, 23.088], [9.994, 1.817, 23.088], [7.498, 2.87, 23.088], [11.837, 3.923, 23.088], [9.34, 4.976, 23.088], [6.844, 6.029, 23.088], [11.183, 7.082, 23.088], [8.687, 8.136, 23.088], [6.19, 9.188, 23.088], [10.53, 10.242, 23.088], [8.033, 11.295, 23.088], [5.537, 12.348, 23.088], [9.876, 13.401, 23.088], [7.38, 14.454, 23.088]]}, "structure_relaxed_by_DFT": {"cell_angstrom": [[6.835, 0.0, 0.0], [-0.772, 14.743, 0.0], [0.0, 0.0, 28.589]], "elements": ["O", "O", "O", "O", "O", "O", "O", "O", "Nb", "Nb", "Nb", "Nb", "O", "O", "O", "O", "Nb", "Nb", "Nb", "Nb", "O", "O", "O", "O", "O", "O", "O", "O", "O", "O", "O", "O", "O", "O", "O", "O", "Nb", "Nb", "Nb", "Nb", "O", "O", "O", "O", "Nb", "Nb", "Nb", "Nb", "O", "O", "O", "O", "O", "O", "O", "O", "O", "O", "O", "O", "O", "O", "O", "O", "Nb", "Nb", "Nb", "Nb", "O", "O", "O", "O", "Nb", "Nb", "Nb", "Nb", "O", "O", "O", "O", "O", "O", "O", "O", "Mo", "Mo", "Mo", "Mo", "Mo", "Mo", "Mo", "Mo", "Mo", "Mo", "Mo", "Mo", "Mo", "Mo", "Mo", "Mo", "Mo", "Mo", "Mo", "Mo", "Mo", "Mo", "Mo", "Mo", "Mo", "Mo", "Mo", "Mo", "Mo", "Mo", "Mo", "Mo", "Mo", "Mo", "Mo", "Mo", "Mo", "Mo", "Mo", "Mo", "Mo", "Mo", "Mo", "Mo", "Mo", "Mo", "Mo", "Mo", "Mo", "Mo", "Mo", "Mo", "Mo", "Mo", "Mo", "Mo"], "positions_angstrom": [[2.577, 1.034, 5.5], [2.191, 8.405, 5.5], [-0.389, 14.46, 5.932], [-0.003, 7.089, 5.932], [0.567, 2.934, 6.226], [0.181, 10.305, 6.226], [4.447, 2.813, 6.386], [4.061, 10.184, 6.386], [2.459, 2.632, 6.434], [2.073, 10.003, 6.434], [2.106, 6.618, 6.453], [1.72, 13.99, 6.453], [2.406, 4.895, 5.97], [2.02, 12.266, 5.97], [5.759, 5.018, 7.196], [5.373, 12.39, 7.196], [5.933, 3.211, 7.415], [5.547, 10.582, 7.415], [5.808, 6.946, 7.417], [5.422, 14.318, 7.417], [3.912, 7.046, 7.075], [3.526, 14.417, 7.075], [1.11, 6.429, 7.998], [0.724, 13.801, 7.998], [2.33, 2.026, 8.12], [1.944, 9.398, 8.12], [6.578, 1.318, 8.31], [6.192, 8.69, 8.31], [0.539, 3.811, 9.027], [0.153, 11.182, 9.027], [4.784, 3.158, 9.089], [4.398, 10.53, 9.089], [5.743, 6.174, 9.51], [5.357, 13.545, 9.51], [2.858, 5.498, 9.834], [2.472, 12.87, 9.834], [0.945, 5.501, 9.843], [0.559, 12.872, 9.843], [1.108, 1.869, 9.9], [0.722, 9.241, 9.9], [1.449, 0.139, 10.266], [1.063, 7.511, 10.266], [4.326, 0.739, 10.394], [3.94, 8.11, 10.394], [4.267, 6.358, 10.774], [3.874, 13.751, 10.772], [4.444, 2.746, 10.812], [4.037, 10.083, 10.795], [2.527, 2.746, 10.829], [2.123, 10.118, 10.841], [6.481, 2.092, 11.159], [6.082, 9.53, 11.147], [0.684, 5.06, 11.626], [0.228, 12.384, 11.612], [4.896, 4.442, 11.672], [4.492, 11.768, 11.714], [5.689, 6.897, 12.283], [5.2, 14.254, 12.396], [3.079, 6.371, 12.36], [2.592, 13.682, 12.276], [4.429, 1.962, 12.76], [4.028, 9.278, 12.825], [1.358, 1.136, 13.16], [0.955, 8.657, 13.138], [6.216, 1.256, 13.198], [5.879, 8.624, 13.082], [6.314, 4.991, 13.19], [5.847, 12.305, 13.174], [6.521, 3.244, 13.669], [6.025, 10.649, 14.008], [2.805, 3.688, 14.144], [2.651, 11.239, 14.184], [2.861, 1.735, 14.058], [2.434, 9.313, 14.066], [2.856, 5.59, 14.025], [2.457, 13.161, 14.044], [0.85, 5.695, 14.452], [0.509, 13.033, 14.246], [4.82, 5.474, 14.393], [4.584, 12.799, 14.692], [6.434, 0.934, 15.112], [5.567, 8.172, 14.86], [3.307, 14.926, 14.44], [3.051, 7.541, 14.775], [12.16, 2.322, 16.486], [9.713, 3.385, 16.34], [7.212, 4.504, 16.469], [11.598, 5.391, 16.497], [8.986, 6.637, 16.467], [6.616, 7.657, 16.534], [10.94, 8.527, 16.412], [8.408, 9.749, 16.64], [6.02, 10.729, 16.344], [10.279, 11.75, 16.325], [7.679, 12.866, 16.483], [5.247, 13.919, 16.402], [9.493, 15.0, 16.416], [7.922, 1.25, 16.508], [5.676, 0.752, 18.591], [10.032, 1.807, 18.645], [7.556, 2.863, 18.585], [11.87, 3.892, 18.614], [9.39, 4.964, 18.61], [6.897, 5.992, 18.623], [11.216, 7.062, 18.589], [8.753, 8.133, 18.66], [6.223, 9.17, 18.602], [10.616, 10.238, 18.564], [8.074, 11.33, 18.646], [5.553, 12.316, 18.574], [9.933, 13.363, 18.573], [7.404, 14.452, 18.612], [12.205, 2.332, 20.809], [9.709, 3.386, 20.809], [7.213, 4.438, 20.809], [11.552, 5.492, 20.809], [9.055, 6.545, 20.809], [6.559, 7.598, 20.809], [10.898, 8.651, 20.809], [8.402, 9.704, 20.809], [5.905, 10.757, 20.809], [10.244, 11.81, 20.809], [7.748, 12.863, 20.809], [5.252, 13.916, 20.809], [9.591, 14.969, 20.809], [7.866, 1.279, 20.809], [5.697, 0.753, 23.032], [10.036, 1.806, 23.032], [7.539, 2.859, 23.032], [11.878, 3.912, 23.032], [9.382, 4.965, 23.032], [6.886, 6.018, 23.032], [11.225, 7.071, 23.032], [8.728, 8.124, 23.032], [6.232, 9.177, 23.032], [10.571, 10.23, 23.032], [8.075, 11.283, 23.032], [5.578, 12.336, 23.032], [9.918, 13.389, 23.032], [7.421, 14.442, 23.032]]}, "run_times": ["search of a film's placings with PET-MAD (140 atoms): 194 s on 16 vCPUs (AMD EPYC).", "r²SCAN+rVV10 relaxation of a slab, 5 runs (56 to 140 atoms): 39 to 595 s each on 16 vCPUs (AMD EPYC).", "r²SCAN+rVV10 levels of a slab (140 atoms): 97 s on 16 vCPUs (Intel Xeon)."]}